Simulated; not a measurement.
{"formula": "BaCl2", "space_group": "Fm-3m", "property": "phonon spectrum", "method": {"name": "harmonic phonons by finite displacements in r²SCAN+rVV10", "program": "The DFT code for the forces and phonopy 4.13 for the interpolation, with our own scripts for the force constants and sums", "known_error": "In our tests of r²SCAN on insulators without moments, the highest optical frequency at Γ, without any longitudinal shift, was typically 1.3% from the measured one (91 crystals) and the entropy at 298 K 1.2% (62), with nine in ten within about 6 and 4%, but one soft polar mode was 30% too low."}, "notes": ["The force constants are from frozen waves at 8 distinct wavevectors, on a superlattice that is at least 20 Å across.", "The LO–TO splitting is from Born charges and ε∞ found by perturbation theory with r²SCAN.", "The optical frequencies at Γ are without the shift of the longitudinal modes.", "The sums over the modes are given whether or not the crystal survives to each temperature, and leave out anharmonicity and thermal expansion.", "An instability between the calculated wavevectors could be missed, as could a weak one to a uniform strain.", "The Debye temperature is that of a Debye spectrum with the same mean frequency, and can lie far from the usual one, which rests on the sound waves.", "The dispersion's lines are in the reciprocal axes of the conventional cell, and run from Γ up to the wave that doubles the primitive cell. A point with * is interpolated, which is least sure for the lowest branches, and can make a real mode imaginary. At ζ = 0 the longitudinal modes have their shift for that direction.", "The remaining notes are on the crystal's structure and ground state.", "A real form can lie above another if it is made at high pressure or temperature. DFT can also misrank two forms, as r²SCAN puts rutile above anatase, and hcp Co above bcc.", "The gap of a halide in r²SCAN+rVV10 is typically 25 to 35% too narrow, by our tests."], "values": {"has_imaginary_modes": false, "highest_frequency_cm-1": 210, "optical_frequencies_at_gamma_cm-1": [135, 135, 135, 170, 170, 170], "highest_longitudinal_frequency_at_gamma_cm-1": 210, "frequencies_at_zone_boundary_cm-1": {"L": [52, 52, 111, 150, 150, 152, 152, 153, 173], "X": [66, 66, 96, 115, 115, 122, 172, 172, 195]}, "dispersion_cm-1": {"(ζ, 0, 0)": {"ζ = 0": [0, 0, 0, 135, 135, 170, 170, 170, 210], "ζ = 1/4*": [20, 20, 45, 133, 133, 163, 171, 171, 209], "ζ = 1/2": [40, 40, 84, 128, 128, 142, 171, 171, 204], "ζ = 3/4*": [58, 58, 112, 113, 120, 120, 172, 172, 198], "ζ = 1": [66, 66, 96, 115, 115, 122, 172, 172, 195]}, "(ζ, ζ, 0)": {"ζ = 0": [0, 0, 0, 135, 135, 170, 170, 170, 210], "ζ = 1/4*": [29, 33, 59, 131, 141, 164, 164, 170, 201], "ζ = 1/2": [54, 65, 95, 122, 144, 147, 154, 169, 189], "ζ = 3/4*": [63, 85, 97, 111, 125, 126, 167, 170, 191], "ζ = 1": [66, 66, 96, 115, 115, 122, 172, 172, 195]}, "(ζ, ζ, ζ)": {"ζ = 0": [0, 0, 0, 135, 135, 170, 170, 170, 210], "ζ = 1/8*": [20, 20, 37, 136, 136, 168, 169, 169, 206], "ζ = 1/4": [37, 37, 70, 139, 139, 161, 164, 164, 196], "ζ = 3/8*": [48, 48, 98, 144, 144, 155, 158, 158, 182], "ζ = 1/2": [52, 52, 111, 150, 150, 152, 152, 153, 173]}}, "density_of_states": {"bin_width_cm-1": 20, "percent_of_modes": [0, 2, 10, 9, 6, 12, 17, 14, 18, 10, 1]}, "mean_frequency_cm-1": 125, "mean_frequency_by_element_cm-1": {"Ba": 86, "Cl": 145}, "debye_temperature_of_the_mean_frequency_K": 241, "widest_gap_cm-1": 0, "zero_point_energy_meV_per_atom": 23.3, "vibrational_free_energy_meV_per_atom": {"50 K": 22, "100 K": 17, "200 K": -8, "298 K": -44, "600 K": -200, "1000 K": -466}, "vibrational_entropy_J_per_K_mol_atoms": {"50 K": 5.6, "100 K": 15.9, "200 K": 30.7, "298 K": 40.1, "600 K": 57.3, "1000 K": 69.9}, "isochoric_heat_capacity_J_per_K_mol_atoms": {"50 K": 10.2, "100 K": 18.8, "200 K": 23.1, "298 K": 24.1, "600 K": 24.7, "1000 K": 24.9}, "isochoric_specific_heat_at_298_K_J_per_g_K": 0.347, "mean_on_site_force_constant_N_per_m": {"Ba": 71, "Cl": 47}, "rms_displacement_along_one_axis_at_298_K_Å": {"Ba": 0.119, "Cl": 0.13}, "rms_displacement_along_one_axis_at_0_K_Å": {"Ba": 0.042, "Cl": 0.061}}, "measured": ["Measured on BaCl2 (Pnma): heat capacity 75.14 J/(mol K).", "Measured on BaCl2 (Pnma): heat capacity 75.1 J/(mol K) (298.15 K).", "Measured on BaCl2 (Pnma): standard entropy 123.68 J/(mol K), or 41.227 J/(K·mol of atoms).", "Measured on BaCl2 (C23, Pnma): standard entropy 125 J/(mol K) (298 K)."], "structure": {"cell": {"a": 7.291}, "sites": [["Ba", "4a", 0, 0, 0], ["Cl", "8c", 0.25, 0.25, 0.25]], "relaxed_in": "r²SCAN+rVV10", "starting_structure": "a measured one from the Crystallography Open Database"}, "ground_state": {"method": "r²SCAN+rVV10", "program": "dft", "energy_above_hull_meV_per_atom": 15, "magnetic_order": "none"}, "notes_on_the_results": {"notes": ["The zone's boundary is listed only where a wave doubles the cell. The softest mode there has 82% of its kinetic energy on Ba and 18% on Cl, and moves the atoms mostly across the wavevector. Ba moves furthest.", "The spectrum has no gap wider than 6 cm⁻¹.", "The remaining notes are on the crystal's structure and ground state.", "The crystal lies 15 meV per atom above another structure of this formula, a measured one (COD 1528836) in space group Pnma."]}, "run_times": {"this_property": ["r²SCAN+rVV10 single point, 6 runs: from 7 s (3 atoms, 256 k-points) to 22 s (6 atoms, 128 k-points) on 4 vCPUs (AMD EPYC), summing to 95 s.", "r²SCAN+rVV10 single point, 9 runs (12 atoms, 64 k-points): 8 to 13 s each on 16 vCPUs (AMD EPYC), summing to 97 s.", "r²SCAN DFPT permittivity and Born charges with their ground state (3 atoms, 5×5×5 k-mesh, further k-points of its own for the field's response): 9 s on 4 vCPUs (AMD EPYC).", "phonopy, phonon spectrum and thermal properties from given force constants (3 atoms): 3 s on 4 vCPUs (AMD EPYC).", "phonopy, phonon density of states from given force constants (3 atoms): 3 s on 4 vCPUs (AMD EPYC).", "phonopy, phonon dispersion from given force constants (3 atoms): 3 s on 4 vCPUs (AMD EPYC).", "Together these used 33 vCPU-minutes."]}}